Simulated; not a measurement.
{"formula": "Cr3W(PO4)6", "space_group": "P1", "property": "spontaneous polarisation and its reversal", "method": {"name": "r²SCAN+U (U = 1 eV on Cr and 3 eV on W), with a search for a non-polar structure from which the Berry phase could be followed, at 0 K", "program": "The DFT code, with our own scripts for that search", "known_error": "The error of these figures isn't known, since our tests against measurement counted no such run."}, "notes": ["Of three far references that were found, DFT was given only the two that a learned potential, PET-OMat, chose after relaxing each itself. No value here is the potential's.", "References were sought only in the crystal's primitive cell. An antipolar order that needs a larger cell wasn't tried, and could lie far lower, even below the crystal.", "The search can miss a real ferroelectric, as in our tests it did NaNO₂, which reverses by turning its groups.", "The values leave out spin–orbit coupling.", "The remaining notes are on the crystal's structure and ground state.", "r²SCAN+U can choose the wrong magnetic order, or give one to a crystal that really has none.", "With a U, an order of the d orbitals can distort a crystal far more than it really does."], "caution": "Some of these results are doubtful; see the notes after them.", "structure": {"cell": {"a": 8.269, "b": 8.277, "c": 8.659, "alpha": 61.6, "beta": 61.64, "gamma": 60.09}, "sites": [["Cr", "1a", 0, 0, 0], ["Cr", "1a", 0.2056, 0.2193, 0.3548], ["Cr", "1a", 0.4999, 0.5048, 0.4848], ["W", "1a", 0.7135, 0.7189, 0.8424], ["P", "1a", 0.1119, 0.3837, 0.6667], ["P", "1a", 0.3144, 0.893, 0.179], ["P", "1a", 0.3807, 0.8331, 0.6654], ["P", "1a", 0.6054, 0.3181, 0.1803], ["P", "1a", 0.8281, 0.1168, 0.6691], ["P", "1a", 0.8847, 0.6114, 0.1838], ["O", "1a", 0.0205, 0.0924, 0.5092], ["O", "1a", 0.0418, 0.4052, 0.2091], ["O", "1a", 0.056, 0.2308, 0.8496], ["O", "1a", 0.0775, 0.3806, 0.5115], ["O", "1a", 0.1146, 0.964, 0.1559], ["O", "1a", 0.2333, 0.8511, 0.8501], ["O", "1a", 0.3142, 0.3746, 0.6301], ["O", "1a", 0.3354, 0.0497, 0.2034], ["O", "1a", 0.3375, 0.6965, 0.33], ["O", "1a", 0.367, 0.0261, 0.5093], ["O", "1a", 0.3748, 0.6766, 0.624], ["O", "1a", 0.3953, 0.3423, 0.2209], ["O", "1a", 0.4768, 0.8579, 0.9933], ["O", "1a", 0.5872, 0.7612, 0.687], ["O", "1a", 0.6301, 0.354, 0.3255], ["O", "1a", 0.6528, 0.4851, 0.9947], ["O", "1a", 0.6672, 0.314, 0.6353], ["O", "1a", 0.6934, 0.6276, 0.3406], ["O", "1a", 0.7511, 0.1221, 0.1586], ["O", "1a", 0.7597, 0.9565, 0.6951], ["O", "1a", 0.844, 0.6608, 0.0038], ["O", "1a", 0.857, 0.0598, 0.851], ["O", "1a", 0.9566, 0.586, 0.6981], ["O", "1a", 0.9607, 0.7611, 0.1493]], "relaxed_in": "r²SCAN+U (U = 1 eV on Cr and 3 eV on W)", "starting_structure": "a calculated one from the Materials Project"}, "values": {"spontaneous_polarisation_μC_per_cm2": null, "switching_barrier_upper_bound_meV_per_atom": null, "polar_well_depth_upper_bound_meV_per_atom": null, "ideal_switching_field_upper_bound_MV_per_cm": null}, "ground_state": {"method": "r²SCAN+U", "program": "dft", "energy_above_hull_meV_per_atom": 28, "magnetic_order": "ferromagnetic"}, "notes_on_the_results": {"notes": ["This run failed a check, so its figures are only in these notes, as calculated, and aren't given as values. The non-polar structure that was found is so distant that, without a firm path to it, it says little of the polar well.", "No polarisation or barrier is given. The reference is a non-polar structure halfway to the reversed crystal, but it came out with no gap, or one under 0.15 eV, which in a magnet may be a failing of the calculation. Each atom is taken straight to a nearby place of its kind in the reversed copy, so routes on which a group turns far, and most on which layers slide, aren't tried.", "Relaxed with its symmetry held, the reference has space group P-1, and came out 115 meV per atom above the crystal.", "With its own axes and origin, it has a = 8.361 Å, b = 8.374 Å, c = 8.375 Å, alpha = 60.66°, beta = 60.86° and gamma = 60.54°, with Cr at 1a (0, 0, 0), Cr at 2i (0.2515, 0.257, 0.2486), W at 1h (0.5, 0.5, 0.5), P at 2i (0.0503, 0.4409, 0.749), P at 2i (0.2459, 0.9554, 0.5537), P at 2i (0.4449, 0.7517, 0.0483), O at 2i (0.0497, 0.4084, 0.1434), O at 2i (0.085, 0.2307, 0.8616), O at 2i (0.1024, 0.4633, 0.3543), O at 2i (0.1334, 0.061, 0.4075), O at 2i (0.142, 0.92, 0.765), O at 2i (0.2334, 0.858, 0.0832), O at 2i (0.2523, 0.4692, 0.6091), O at 2i (0.3566, 0.102, 0.454), O at 2i (0.3825, 0.7506, 0.5258), O at 2i (0.4072, 0.1393, 0.0525), O at 2i (0.4571, 0.3555, 0.102) and O at 2i (0.4753, 0.6095, 0.2498).", "Another reference, in space group P-1, lies 400 meV per atom above the crystal. It gives no polarisation, since its moments aren't the crystal's.", "The lowest reference did relax, but we give no depth for the polar well where a calculation on its route failed or is in doubt.", "The search found only far references, which take a large shear, or a shift of over 1.2 Å for some atom or 0.56 Å as a root mean square. A real crystal may well not switch by so long a route.", "With a U this crystal's electrons have several states, which weren't searched again in the reference. That could therefore lie lower, so its energy, the well's depth and the field aren't given as values. Where a reference slides back into the crystal, it is relaxed again from a symmetric filling of the orbitals, which can leave it tens of meV per atom too high.", "The remaining notes are on the crystal's structure and ground state.", "The crystal's relaxation began in space group R3 with 34 atoms in the primitive cell, and didn't keep that symmetry.", "In our tests on oxides of tetravalent or pentavalent Cr, so narrow a gap in r²SCAN with a U was typically a quarter of HSE06's. So it may be several times too narrow, though the only one that we could set against measurement was too wide."]}, "run_times": {"this_property": ["The learned potential PET-OMat, screening of polarisation-switching paths (34 atoms, 3 paths): 48 s on 4 vCPUs (AMD EPYC).", "r²SCAN+U relaxation, 6 runs (34 atoms, spin-polarised): from 2.6 min (48 k-points, 18 steps) to 7.7 min (6×6×6 k-mesh, 2 steps) on 16 vCPUs, summing to 31 min.", "r²SCAN+U single point with band energies, 3 runs (34 atoms, 100 k-points, spin-polarised): from 3.9 min (bands at 67 k-points) to 7.5 min (bands at 198 k-points) on 16 vCPUs (Intel Xeon), summing to 16 min.", "Together these used 13 vCPU-hours."]}}